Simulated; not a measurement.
{"formula": "ZnMoTeO6", "space_group": "P2_12_12", "property": "point defect", "of": {"defect": "Zn vacancy"}, "method": {"name": "r²SCAN+rVV10 supercell at one k-point, searched from several starting structures in PBEsol, corrected for its size, and set against HSE06's band edges", "program": "VASP 6.6.1, with our DFT code for the band edges and the permittivity, and pydefect 0.10.1 for the correction", "known_error": "This sort of defect wasn't checked systematically, but donors' levels deeper than 0.1 eV were 0.4 eV from measured ones on average, and anion vacancies' 0.6 eV; formation energies were 0.5 eV off for Schottky and Frenkel pairs, nearly all in halides, and a like calculation of neutral oxygen vacancies was 0.8 eV off."}, "notes": ["Charges from +4 to −2 were calculated, in a supercell of 72 atoms whose images lie 10.3 Å apart. There, at one mean-value k-point, away from Γ, VASP relaxed 46 defect structures with PBEsol, and then, with r²SCAN+rVV10, the best at each charge that the defect held. A relaxation stops, often at its first step in the second functional, once it is predicted to gain under 4 meV more in the first or 8 meV in the second, and that gain is counted. One that runs out of steps may have up to 50 meV left. The size correction (after Kumagai and Oba) uses a static permittivity of 7 to 23 by axis.", "Each charge's spin was chosen at a k-point that splits degenerate levels, and in PBEsol unless another came close there, so a higher one may be the true one. Only the nearest neighbours are listed, so longer bonds may be left out.", "The remaining notes are on the crystal's structure and ground state.", "In a wide-gap oxide of Ti, V, Nb, Ta, Mo or W, the gap in r²SCAN+rVV10 is typically 0 to 15% below the measured edge of absorption, by our tests."], "caution": "Some of these results are doubtful; see the notes after them.", "structure": {"cell": {"a": 5.019, "b": 5.241, "c": 8.812}, "sites": [["Zn", "2a", 0, 0, 0.0237], ["Mo", "2b", 0, 0.5, 0.6892], ["Te", "2b", 0, 0.5, 0.2478], ["O", "4c", 0.1523, 0.2845, 0.5721], ["O", "4c", 0.2238, 0.6745, 0.1072], ["O", "4c", 0.2367, 0.1772, 0.2068]], "relaxed_in": "r²SCAN+rVV10", "starting_structure": "a measured one from the Crystallography Open Database"}, "values": {"stable_charges": null, "transition_levels": null, "formation_energy_with_fermi_level_at_valence_band_top_eV": null, "formation_energy_with_fermi_level_in_mid_gap_eV": null}, "ground_state": {"method": "r²SCAN+rVV10", "program": "our DFT code", "energy_above_hull_meV_per_atom": 13, "magnetic_order": "none"}, "notes_on_the_results": {"notes": ["The band edges are HSE06's, by our DFT code, 4.1 eV apart. Aligned by the mean electrostatic potential, HSE06's valence-band top lies 0.55 eV below r²SCAN+rVV10's, and its conduction-band bottom 0.33 eV above r²SCAN+rVV10's, whose gap is 3.25 eV with the supercell's settings. These values leave out spin–orbit coupling, which narrows the ground state's gap by 0.03 eV. Unless it is said below, a deep level stays put while those edges move, so its depth changes by that edge's shift.", "The defect's levels aren't settled, since at a charge of +4, +2 and 0 the whole cell rearranged. Started from the same rearrangement, the perfect supercell gains nothing that matters in PBEsol, so the rearrangement is the defect's own, and reaches too far for this cell.", "The study goes on without counting those runs of the defect, so none of the numbers below is settled. As the Fermi level rises through the gap, the defect's charge goes from +3 to +2, then −2. (+3/+2) lies 0.32 eV above the valence-band top and 3.81 eV below the conduction-band bottom. (+2/−2) lies 1.11 eV above the valence-band top and 3.02 eV below the conduction-band bottom. It takes more than one electron at once (negative U), and there the charge +1 lies 0.46 eV higher, 0 lies 0.81 eV higher and −1 lies 0.08 eV higher with its hole self-trapped (and its self-interaction taken out).", "At a charge of −2, its 6 nearest O (at first 2.02 to 2.21 Å away) move by up to 0.2 Å outwards. At a charge of +2, with two unpaired electrons and 88% of the atoms' spin on two O, one O atom nearby moves 2.5 Å towards the site, and then has 1 Mo at 1.78 Å and 1 Te at 2.15 Å, while one other O atom moves 2.2 Å towards the site, and two O have formed a bond of 1.23 Å. At a charge of +3, with one unpaired electron and 67% of the atoms' spin on two O, one O atom nearby moves 2.1 Å towards the site, and then has 1 Mo at 1.81 Å and 1 Te at 2.08 Å, while one other O atom moves 2.0 Å towards the site, and 3 atoms have between them formed 2 O–O bonds of 1.37 Å.", "Formation energy, not settled: 1.76 eV with the Fermi level in mid-gap (1.11 eV at the valence-band top and −2.37 eV at the conduction-band bottom), under the conditions of growth that favour the defect most, with a chemical potential, counted from the element at 0 K, of −2.65 eV for Zn, in equilibrium with O₂ gas at 1000 K and 1 bar, solid TeO₂ from the Materials Project, solid ZnMoO₄ from the Materials Project and solid MoTe₂O₇ from the Materials Project. Under the conditions that favour it least, it costs 0.75 eV more. Where the energy is below zero, the defect would form until it had moved the Fermi level. These energies put the crystal 13 meV per atom above its competing phases of other formulas, which is within the functional's error, so it is taken as level with them, which narrows the chemical potentials' range or fixes them.", "At a charge of +2 the defect can capture an electron from the conduction-band bottom, which frees 2.55 eV. Its luminescence isn't settled, since its levels aren't, so these numbers are only for information. The atoms then move, by 14.0 amu^½ Å in mass-weighted distance, and give 1.33 eV to phonons, so the emission peaks at 1.22 eV. Of that relaxation, 0.18 eV is the correction for the cell's size, mostly for the ions' polarisation beyond it. The motion and its forces are only those within the cell. By the forces that set off that motion, the phonons' mean energy is 65 meV, and so the Huang–Rhys factor is 20. That makes the band 0.69 eV wide at half its height in the cold, and 0.75 eV at 300 K. The two states' parabolas cross 0.28 eV up, which is the classical barrier to capture without light. Any error in HSE06's gap passes into these energies. This capture is at the level (+2/+1), 1.58 eV above the valence-band top and 2.55 eV below the conduction-band bottom. That isn't among the levels above, since the state at a charge of +1 misses being stable by 0.46 eV where it comes nearest. In that state, with one unpaired electron and 85% of the atoms' spin on two O, one O atom nearby moves 2.0 Å towards the site, and then has 1 Mo at 1.85 Å and 1 Te at 1.99 Å, while one other O atom moves 1.5 Å towards the site, and two O have formed a bond of 1.33 Å.", "At a charge of +4, +2 and 0 at least one starting structure didn't settle, or rearranged the whole cell, and is left out. At a charge of 0 or above, the vacancy's holes can bond the anions around it in many ways. So further starting structures brought those anions together, or moved one towards the empty site. The most promising new structures, if any, were also relaxed in r²SCAN+rVV10, and count where it finds them clearly lower. A still lower one isn't ruled out.", "These further numbers aren't settled. States at a charge of +4, +2 and 0 aren't counted, since the whole cell rearranged. If they are counted, then by r²SCAN+rVV10's own states, at +4, +3, +2, +1, 0, −1 and −2, without the trapped one, (+4/+2) lies 0.45 eV above the valence-band top, (+2/−2) lies 1.35 eV above the valence-band top and the uncounted state at a charge of 0 misses being stable by 0.01 eV."]}, "run_times": {"this_property": ["Our DFT code, r²SCAN single point, 2 runs (18 atoms): 11 s (48 k-points) and 30 s (150 k-points) on 4 vCPUs (Intel Xeon 6975P-C).", "Our DFT code, r²SCAN single point with band energies (18 atoms, 48 k-points, bands at 71 k-points): 10 s on 16 vCPUs (AMD EPYC).", "Our DFT code, r²SCAN single point with band energies, 3 runs (18 atoms): from 12 s (48 k-points, bands at 17 k-points) to 40 s (48 k-points, bands at 46 k-points) on 4 vCPUs (Intel Xeon), summing to 71 s.", "Our DFT code, HSE06 single point with band energies (18 atoms, 24 k-points, bands at 7 k-points): 1.7 min on 16 vCPUs (AMD EPYC).", "Our DFT code, r²SCAN DFPT Γ-point phonons, permittivity and Born charges with their ground state (18 atoms, 48 k-points, further k-points of its own for the field's response): 4.5 min on 4 vCPUs (Intel Xeon Platinum 8488C).", "pydefect, finite-size charge corrections, 54 runs: 2 to 5 s each on 4 vCPUs, summing to 2.1 min.", "Its runs, timed or not, include those on the perfect crystal, and any on an element, but not those behind its hull of competing phases."]}}